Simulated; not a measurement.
{"formula": "Bi2O2(SeO4)", "space_group": "Ccce", "property": "point defect", "of": {"defect": "O vacancy", "site": ["O", "16i", 0.1569, 0.1803, 0.4063]}, "method": {"name": "DD-RSH-CAM supercell at one k-point, with the atoms held where r²SCAN left them after a search in PBEsol, and corrected for its size", "program": "VASP 6.6.1, with our DFT code for the band gap and the permittivities, and pydefect 0.10.1 for the correction", "known_error": "Seven anion vacancies' levels were 0.2 eV from measured ones on average."}, "notes": ["Only the nearest neighbours are listed, so longer bonds may be left out.", "In our tests on nine oxides of Zn, Cd or main-group metals, DD-RSH-CAM's gap was always wider than the measured one, by 0.7 eV on average. So this gap may be too wide, and levels may lie nearer one edge or both than is given.", "The remaining notes are on the crystal's structure and ground state.", "With spin–orbit coupling a gap in r²SCAN is usually too narrow, so it needn't be nearer the real one than the gap without."], "caution": "Some of these results are doubtful; see the notes after them.", "values": {"host_band_gap_eV": 4.33, "stable_charges": [2, 0], "further_charges_may_be_stable": true, "transition_levels": [{"charges": "+2/0", "above_valence_band_eV": 1.89, "below_conduction_band_eV": 2.45}]}, "structure": {"origin_choice": 2, "cell": {"a": 5.727, "b": 15.221, "c": 5.746}, "sites": [["Bi", "8f", 0, 0.5788, 0.25], ["Se", "4a", 0, 0.25, 0.25], ["O", "8h", 0.25, 0, 0.0116], ["O", "16i", 0.1569, 0.1803, 0.4063]], "relaxed_in": "r²SCAN", "starting_structure": "a guess, made by putting other elements into another crystal's structure, and relaxing or resizing it with learned potentials"}, "ground_state": {"method": "r²SCAN", "program": "our DFT code", "energy_above_hull_meV_per_atom": 9, "magnetic_order": "none"}, "notes_on_the_results": {"notes": ["Charges from +2 to 0 were calculated, in a supercell of 72 atoms whose images lie 10.0 Å apart. There, at one mean-value k-point, away from Γ, VASP relaxed seven defect structures with PBEsol, and then, with r²SCAN, the best at each charge that the defect held. A relaxation stops, often at its first step in the second functional, once it is predicted to gain under 4 meV more in the first or 8 meV in the second, and that gain is counted. One that runs out of steps may have up to 50 meV left. The size correction (after Kumagai and Oba) uses a static permittivity of 23 to 63 by axis. Of two sites it is on the one that is lowest at a charge of +2, by 0.39 eV in PBEsol. Its other charges were started only there, and on another site its levels may differ.", "VASP then ran DD-RSH-CAM on three of the defect's structures and on the perfect cell, with the atoms held. Those are the states that were stable in r²SCAN or might become so, and the hybrid hasn't tested any other charge. The valence-band top is the perfect cell's highest level, moved by r²SCAN's step from its k-point to the true top, and the gap of 4.3 eV is DD-RSH-CAM's by our DFT code. These values leave out spin–orbit coupling, which narrows the ground state's gap by 0.48 eV. DD-RSH-CAM's share of exact exchange falls from 100% at short range to 20% at long range, which is the inverse of the crystal's electronic permittivity, and is half way between at 0.4 Å.", "As the Fermi level rises through the gap, the defect's charge goes from +2 to 0. (+2/0) lies 1.89 eV above the valence-band top and 2.45 eV below the conduction-band bottom. It takes more than one electron at once (negative U), and there the charge +1 lies 0.56 eV higher. No negative state was found to be stable in the gap.", "Counting from the valence-band top, the study from r²SCAN's energies, in HSE06's gap of 3.5 eV, has (+2/0) at 1.14 eV. That puts (+2/0) 2.39 eV below HSE06's conduction-band bottom.", "At a charge of +2, one O atom nearby moves 1.6 Å, to lie between two empty sites, and then has 1 Se at 1.63 Å. At a charge of 0, its nearest Se (at first 1.65 Å away) moves about 0.05 Å inwards.", "At a charge of 0, DD-RSH-CAM leaves a force of 1.5 eV/Å, net of any in the perfect cell, on an atom, so that state might gain up to some tenths of an eV by relaxing.", "No run was made at a negative charge, since the search stops where PBEsol shows no level of the defect's own for more electrons, so such a state isn't ruled out. Not every starting structure settled in the search for a distortion that traps an electron at a charge of +2, so a lower state at a charge of +1 may have been missed.", "The remaining notes are on the crystal's structure and ground state.", "Without spin–orbit coupling, a wide gap in r²SCAN of an oxide of Bi is typically within about 10% of the measured edge of absorption."]}, "run_times": {"this_property": ["Our DFT code, r²SCAN DFPT permittivity and Born charges with their ground state (18 atoms, 75 k-points, further k-points of its own for the field's response): 27 s on 16 vCPUs (AMD EPYC).", "Our DFT code, RPA@r²SCAN dielectric matrix at one q-point with its ground state (18 atoms, 4 k-points, 1,045 empty bands, 150 eV screening cutoff): 29 s on 16 vCPUs (AMD EPYC).", "Our DFT code, DD-RSH-CAM single point (18 atoms, 36 k-points): 52 s on 16 vCPUs (AMD EPYC).", "Our DFT code, DD-RSH-CAM's screened stand-in single point with band energies (18 atoms, 36 k-points, bands at 3 k-points): 80 s on 16 vCPUs (AMD EPYC).", "Our DFT code, r²SCAN single point, 2 runs (18 atoms): 10 s (36 k-points) and 22 s (160 k-points) on 4 vCPUs (AMD EPYC).", "Our DFT code, HSE06 single point with band energies (18 atoms, 36 k-points, bands at 3 k-points): 70 s on 16 vCPUs (AMD EPYC).", "Our DFT code, r²SCAN single point with band energies (18 atoms, 72 k-points, bands at 4 k-points): 17 s on 4 vCPUs (AMD EPYC).", "Our DFT code, r²SCAN DFPT Γ-point phonons, permittivity and Born charges with their ground state (18 atoms, 75 k-points, further k-points of its own for the field's response): 56 s on 16 vCPUs (AMD EPYC).", "pydefect, finite-size charge corrections, 15 runs: 2 to 5 s each on 4 vCPUs (AMD EPYC), summing to 46 s.", "Its runs, timed or not, include those on the perfect crystal, and the semilocal search for the defect's structures."]}}